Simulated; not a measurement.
{"formula": "La3MnBi5", "space_group": "P6_3/mcm", "property": "Bader charges", "method": {"name": "r²SCAN+rVV10, with Bader's analysis of the density", "program": "our DFT code", "known_error": "In our tests on over 100 crystals, our DFT code's and VASP's mean charges of an element differed by 0.01 e in the median, and by about 0.3 e at most, in perchlorates, where our DFT code's match a calculation with all the electrons."}, "notes": ["Sites are numbered by element in the order of the structure's list, and are given only where an element's atoms differ by 0.05 e or more.", "A Bader charge is not an oxidation state: in a salt it's usually smaller, and in an alloy it also counts how the atoms share the space.", "Our own script averages the atoms' charges, and gives any maximum of the density on a bond between two like atoms of a non-metal or metalloid to those atoms.", "Electrons between the atoms, as in an electride, count as an atom's unless the density has a maximum there.", "The values leave out spin–orbit coupling.", "The remaining notes are on the crystal's structure and ground state.", "r²SCAN+rVV10 can give a metal moments that are too large, or that the real one lacks, and can choose the wrong order."], "values": {"mean_charges_e": {"La": 1.42, "Mn": 0.67, "Bi": -0.98}, "charges_of_unlike_sites_e": {"Bi1": -0.92, "Bi2": -1.03}, "mean_basin_volumes_Å3": {"La": 24.1, "Mn": 15.2, "Bi": 36.1}}, "structure": {"cell": {"a": 9.745, "c": 6.511}, "sites": [["La", "6g", 0.3787, 0, 0.25], ["Mn", "2b", 0, 0, 0], ["Bi", "4d", "1/3", "2/3", 0], ["Bi", "6g", 0.7466, 0, 0.25]], "relaxed_in": "r²SCAN+rVV10", "starting_structure": "a measured one from the Crystallography Open Database"}, "ground_state": {"method": "r²SCAN+rVV10", "program": "our DFT code", "energy_above_hull_meV_per_atom": 39, "magnetic_order": "ferromagnetic"}, "run_times": {"this_property": ["Our DFT code, r²SCAN+rVV10 single point with Bader charges (18 atoms, 384 k-points, spin-polarised): 83 s on 16 vCPUs (AMD EPYC)."]}}